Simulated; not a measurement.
{"formula": "Cs3Cu2O4", "space_group": "Cmcm", "property": "refractive index and optical absorption", "method": {"name": "r²SCAN by independent particles, moved to HSE06's gap, without excitons, local fields, phonons or spin–orbit coupling", "program": "dft", "known_error": "We have no test on magnets, and in our tests on 54 other crystals with direct gaps over 1.2 eV, it missed the refractive index measured below the gap by 3% on average."}, "notes": ["The onsets share the error of HSE06's gap. In our tests on nine magnetic oxides of copper, HSE06's gap was always wider than the measured one, by 1.4 eV on average.", "Coordinates of k are in the reciprocal axes of the conventional cell.", "The remaining notes are on the crystal's structure and ground state.", "r²SCAN binds monovalent Cu in oxides too weakly against divalent Cu and the metal, by about 0.1 eV for each Cu atom in our test against measurement. So it makes Cu₂O unstable against CuO and Cu, though the real one is stable.", "r²SCAN can choose the wrong magnetic order, or give one to a crystal that really has none."], "caution": "Some of these results are doubtful; see the notes after them.", "values": {"refractive_index_at_long_wavelengths": 1.99, "electronic_permittivity": 3.96, "refractive_index_at_589_nm": 2.19, "refractive_index_at_589_nm_by_polarisation": {"along a": 2.05, "along b": 1.85, "along c": 2.6}, "birefringence_at_long_wavelengths": 0.367, "birefringence_at_589_nm": 0.753, "abbe_number": null, "onset_of_direct_absorption_at_1_per_μm_eV": 2.23, "onset_above_band_gap_eV": 0.05, "onset_of_direct_absorption_at_10_per_μm_eV": 2.27, "direct_absorption_at_589_nm_per_μm": 0, "efficiency_of_an_ideal_solar_cell_0.5_μm_thick_by_direct_absorption_percent": 9.4}, "structure": {"cell": {"a": 6.448, "b": 10.194, "c": 11.111}, "sites": [["Cs", "4c", 0, 0.3047, 0.25], ["Cs", "8f", 0, 0.3414, 0.577], ["Cu", "4a", 0, 0, 0], ["Cu", "4c", 0, 0.9519, 0.25], ["O", "16h", 0.1924, 0.0481, 0.6149]], "relaxed_in": "r²SCAN", "starting_structure": "a guess, made by putting other elements into another crystal's structure, and relaxing or resizing it with learned potentials"}, "ground_state": {"method": "r²SCAN", "program": "dft", "energy_above_hull_meV_per_atom": 9, "magnetic_order": "antiferromagnetic"}, "notes_on_the_results": {"notes": ["Every transition is moved up by 1.54 eV, which makes the least direct gap 2.23 eV, as in HSE06. The band gap in HSE06 is 2.19 eV, and without phonons nothing is absorbed between the two.", "The transition across r²SCAN's least direct gap, at a point near k = (0.58, 0, 0), is weak: its Kane energy 2|p|²/m is 0.03 eV, as a mean over polarisations (0.00 along a, 0.00 along b and 0.08 along c). No transition at that point up to 3.0 eV higher has a mean Kane energy of 1 eV. But absorption is strong just above that gap, so the transition across the least direct gap doesn't describe the edge.", "Some polarisation reaches 1 per μm at 2.23 eV, but from 2.61 to 3.08 eV none does, and only at 3.25 eV do they all. By axis, it is first reached at 2.30 eV along a, 3.25 eV along b and 2.23 eV along c. In between, the strongest absorption falls back to 0.00 per μm, at 2.76 eV.", "Up to 9 eV, the mean ε₂, smoothed by 0.1 eV, has 7 peaks, of which the lowest in energy and the most prominent are 1.3 at 2.3 eV, 1.6 at 3.3 eV, 3.6 at 4.9 eV and 3.7 at 6.5 eV.", "The mean index doesn't rise from 656 nm to 486, where it is 2.10 and 2.01, so it has no Abbe number.", "Sunlight (AM1.5G) offers 10.9 mA/cm² above the band gap of 2.19 eV, of which a film 500 nm thick on a mirror, with no reflection at its front, absorbs 5.5. With only the radiative loss of a perfect absorber with that gap, a film's efficiency would be 9.4%. That is as uncertain as the absorption near the edge.", "The shift exceeds the gap that it corrects, so the strength of the absorption near the edge is uncertain. Where that absorption is strong, the index is uncertain too, even at long wavelengths. In a magnet one shift for all transitions is crude, and those within an ion's own shell, which colour many such crystals, are missing.", "A weaker band lies below the main absorption, and the onset at 1 per μm may be either's.", "The remaining notes are on the crystal's structure and ground state.", "Learned potentials relaxed some other structures of this formula and put them higher, and DFT didn't calculate them, so one may still be lower.", "Without a U, the gap in r²SCAN of a compound with moments on an open d shell can be several times too narrow."]}, "run_times": {"this_property": ["HSE06 single point with band energies (18 atoms, 24 k-points, bands at 6 k-points, spin-polarised): 83 s on 16 vCPUs (Intel Xeon).", "r²SCAN single point with independent-particle optics (18 atoms, 108 k-points, 159 bands, k·p interpolation between the k-points, spin-polarised): 2.2 min on 16 vCPUs (Intel Xeon).", "r²SCAN single point with independent-particle optics (18 atoms, 108 k-points, 1 k-point for the optics, 26 empty bands, spin-polarised): 1.8 min on 16 vCPUs (Intel Xeon).", "Together these used 87 vCPU-minutes."]}}